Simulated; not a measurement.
{"formula": "Ga2TeSe2", "space_group": "Cc", "property": "relaxed structure and formation energy", "method": {"name": "r²SCAN+rVV10", "program": "dft"}, "notes": ["A learned potential took the relaxation's first steps, and DFT finished it. No distortion of lower symmetry was looked for, except any that an order of spins or orbitals brings, so the crystal may be unstable against one.", "The values with spin–orbit coupling rest on a further run, with no atom moved. All the others leave it out.", "The hull is built from a list of measured and predicted phases of these elements, in the same method. Most of those were relaxed by a learned potential and then loosely by DFT, which in a few left the potential's cell as it was.", "A label such as Ga1 counts that element's sites, in the structure's order.", "The formation energy is relative to α-Ga, trigonal Te and trigonal Se.", "The gap in r²SCAN+rVV10 is typically 20 to 30% too narrow, by our tests.", "With spin–orbit coupling a gap in r²SCAN+rVV10 is usually too narrow, so it needn't be nearer the real one than the gap without."], "structure": {"cell": {"a": 12.105, "b": 6.784, "c": 7.594, "beta": 120.13}, "sites": [["Ga", "4a", 0, 0.0674, 0], ["Ga", "4a", 0.1502, 0.4066, 0.4841], ["Te", "4a", 0.3552, 0.3719, 0.1041], ["Se", "4a", 0.022, 0.4149, 0.1091], ["Se", "4a", 0.1988, 0.0887, 0.6223]], "relaxed_in": "r²SCAN+rVV10", "before_relaxation": {"source": "a calculated one from the Open Quantum Materials Database", "space_group": "Cc", "cell": {"a": 12.295, "b": 6.871, "c": 7.707, "beta": 120.16}, "sites": [["Ga", "4a", 0, 0.0685, 0], ["Ga", "4a", 0.1507, 0.4064, 0.4869], ["Te", "4a", 0.3551, 0.3707, 0.1035], ["Se", "4a", 0.0212, 0.4166, 0.1106], ["Se", "4a", 0.1991, 0.0871, 0.6228]]}}, "values": {"formation_energy_eV_per_atom": -0.571, "energy_above_hull_meV_per_atom": 29, "cohesive_energy_eV_per_atom": 3.36, "band_gap_eV": 1.43, "gap_is_direct": true, "least_direct_gap_eV": 1.43, "density_g_per_cm3": 5.23, "volume_Å3_per_atom": 26.97, "magnetic_order": "none", "formation_energy_with_spin_orbit_eV_per_atom": -0.567, "band_gap_with_spin_orbit_eV": 1.32, "least_direct_gap_with_spin_orbit_eV": 1.32, "dimensions_of_bonding": 3, "is_polar": true, "nearest_neighbours_Å": {"Ga–Se": 2.34, "Ga–Te": 2.62}, "neighbours": {"Ga1": "2 Se at 2.35 and 2.47 Å and 2 Te at 2.62 and 2.64 Å [GaSe₂Te₂ tetrahedron, angles 98 to 119°]", "Ga2": "3 Se (1 at 2.34, 1 at 2.47 and 1 at 2.50 Å) and 1 Te at 2.64 Å [GaSe₃Te tetrahedron, angles 104 to 114°]", "Te": "3 Ga (1 at 2.62 and 2 at 2.64 Å)", "Se1": "3 Ga (2 at 2.47 and 1 at 2.50 Å)", "Se2": "2 Ga at 2.34 and 2.35 Å (105° apart)"}, "shortest_distances_of_other_pairs_Å": {"Ga–Ga": 3.73}, "lowest_mixture_of_other_formulas": [{"formula": "Ga2Se3", "space_group": "Cc", "share_of_atoms": 0.667, "formation_energy_eV_per_atom": -0.694, "structure_is_from": "the Materials Project"}, {"formula": "Ga2Te3", "space_group": "Cc", "share_of_atoms": 0.333, "formation_energy_eV_per_atom": -0.382, "structure_is_from": "the Materials Project"}], "energy_above_that_mixture_meV_per_atom": 20}, "measured": ["Measured on Ga2TeSe2 (I41md): volume 28.26 Å³/atom (diffraction)."], "notes_on_the_results": {"notes": ["Through its 2 Te and 2 Se, Ga1 shares corners with 7 Ga (Ga–Se/Te–Ga 96 to 109°). Through its 1 Te and 3 Se, Ga2 shares corners with 7 Ga (Ga–Se/Te–Ga 105 to 109°).", "The crystal lies 29 meV per atom above another structure of this formula, one from the Materials Project in space group I4_1md. That structure has a formation energy of −0.600 eV per atom and 28.4 Å³ per atom, and is listed with 10 atoms in its primitive cell. On its own mesh of k-points, that structure's gap is 2.1 eV in r²SCAN+rVV10. The Materials Project or the COD lists a sample in that space group.", "No moments survive from a start with parallel spins.", "The band gap is direct, at Γ."], "on_the_method": {"known_error": "On compounds with a large volume per atom in our tests, it missed measured formation enthalpies by 0.06 eV per atom and volumes by 1.7% on average. Its competing phases and elements may have used any of our builds. Put on one zero, their energies agreed within 0.13 meV per atom in nine of ten, but about one magnetic run in fifty ended in another state."}}, "run_times": {"relaxation_and_ground_state": ["The learned potential PET-MAD, first guess at the structure, which DFT may not use (10 atoms): 9 s on 4 vCPUs (AMD EPYC).", "r²SCAN+rVV10 single point, 2 runs (10 atoms): 11 s (3×3×3 k-mesh) and 24 s (36 k-points, spin-polarised) on 4 vCPUs (AMD EPYC).", "r²SCAN+rVV10 single point (10 atoms, 144 k-points): 12 s on 16 vCPUs (AMD EPYC).", "r²SCAN+rVV10 relaxation (10 atoms, 36 k-points, 7 steps): 15 s on 16 vCPUs (AMD EPYC).", "r²SCAN+rVV10 single point with band energies (10 atoms, 36 k-points, bands at 76 k-points): 12 s on 16 vCPUs (AMD EPYC).", "r²SCAN+rVV10 single point with band energies, 2 runs (10 atoms, 36 k-points): 12 s (bands at 5 k-points) and 19 s (bands at 15 k-points) on 4 vCPUs (AMD EPYC).", "r²SCAN+rVV10+SOC single point with band energies, 2 runs (10 atoms, 3×3×3 k-mesh): 12 s (with a search for the band edges over many further k-points) and 14 s (bands at 12 k-points) on 16 vCPUs (AMD EPYC).", "Together these used 22 vCPU-minutes."]}}